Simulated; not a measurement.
{"formula": "Li3In2", "space_group": "R-3m", "property": "Bader charges", "method": {"name": "r²SCAN, with Bader's analysis of the density", "program": "our DFT code", "known_error": "In our tests on over 100 crystals, our DFT code's and VASP's mean charges of an element differed by 0.01 e in the median, and by about 0.3 e at most, in perchlorates, where our DFT code's match a calculation with all the electrons."}, "notes": ["A Bader charge is not an oxidation state: in a salt it's usually smaller, and in an alloy it also counts how the atoms share the space.", "Our own script averages the atoms' charges, and gives any maximum of the density on a bond between two like atoms of a non-metal or metalloid to those atoms.", "Electrons between the atoms, as in an electride, count as an atom's unless the density has a maximum there."], "values": {"mean_charges_e": {"Li": 0.85, "In": -1.28}, "mean_basin_volumes_Å3": {"Li": 4.1, "In": 41.3}}, "structure": {"cell": {"a": 4.732, "c": 14.652}, "sites": [["Li", "3a", 0, 0, 0], ["Li", "6c", 0, 0, 0.4037], ["In", "6c", 0, 0, 0.2065]], "relaxed_in": "r²SCAN", "starting_structure": "a measured one from the Crystallography Open Database"}, "ground_state": {"method": "r²SCAN", "program": "our DFT code", "energy_above_hull_meV_per_atom": 0, "magnetic_order": "none"}, "run_times": {"this_property": ["Our DFT code, r²SCAN single point with Bader charges (5 atoms, 11×11×11 k-mesh): 10 s on 4 vCPUs (AMD EPYC)."]}}